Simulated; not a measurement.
{"formula": "SrNiPdGa2", "space_group": "I-4m2", "property": "relaxed structure and formation energy", "method": {"name": "r²SCAN", "program": "dft", "known_error": "On alloys and other crystals with few anions or none in our tests, it missed measured formation enthalpies by 0.05 eV per atom and volumes by 1.5% on average. Its competing phases and elements may have used any of our builds. Put on one zero, their energies agreed within 0.13 meV per atom in nine of ten, but about one magnetic run in fifty ended in another state."}, "notes": ["A learned potential took the relaxation's first steps, and DFT finished it. No distortion of lower symmetry was looked for, except any that an order of spins or orbitals brings, so the crystal may be unstable against one.", "The hull is built from a list of measured and predicted phases of these elements, in the same method. Most of those were relaxed by a learned potential and then loosely by DFT, which in a few left the potential's cell as it was.", "In our tests the cohesive energies of 22 transition metals missed by 0.4 eV per atom on average, and a compound carries its elements' errors in proportion.", "The states at the Fermi level are averaged over about 0.1 eV.", "Our list of phases has no other structure of this formula, so none was compared."], "structure": {"cell": {"a": 4.308, "c": 10.349}, "sites": [["Sr", "2a", 0, 0, 0], ["Ni", "2c", 0, 0.5, 0.25], ["Pd", "2d", 0, 0.5, 0.75], ["Ga", "4e", 0, 0, 0.3634]], "relaxed_in": "r²SCAN", "before_relaxation": {"source": "a calculated one from the Alexandria database", "space_group": "I-4m2", "cell": {"a": 4.402, "c": 10.217}, "sites": [["Sr", "2a", 0, 0, 0], ["Ni", "2c", 0, 0.5, 0.25], ["Pd", "2d", 0, 0.5, 0.75], ["Ga", "4e", 0, 0, 0.3632]]}}, "values": {"formation_energy_eV_per_atom": -0.543, "energy_above_hull_meV_per_atom": 73, "cohesive_energy_eV_per_atom": 3.79, "band_gap_eV": 0.0, "states_at_fermi_level_per_eV_per_atom": 0.6, "unenhanced_sommerfeld_coefficient_mJ_per_K2_per_mol_of_atoms": 1.42, "density_g_per_cm3": 6.78, "volume_Å3_per_atom": 19.21, "magnetic_order": "none", "dimensions_of_bonding": 3, "is_polar": false, "nearest_neighbours_Å": {"Ni–Ga": 2.45, "Pd–Ga": 2.45, "Sr–Ga": 3.36}, "neighbours": {"Sr": "8 Ga at 3.36 Å, 4 Ni at 3.37 Å and 4 Pd at 3.37 Å", "Ni": "4 Ga at 2.45 Å, 4 Pd at 3.05 Å and 4 Sr at 3.37 Å", "Pd": "4 Ga at 2.45 Å, 4 Ni at 3.05 Å and 4 Sr at 3.37 Å", "Ga": "2 Ni at 2.45 Å, 2 Pd at 2.45 Å, 1 Ga at 2.83 Å and 4 Sr at 3.36 Å"}, "lowest_mixture_of_other_formulas": [{"formula": "SrNi2Ga3", "space_group": "Cmcm", "share_of_atoms": 0.514, "formation_energy_eV_per_atom": -0.506, "structure_is_by_analogy": true}, {"formula": "SrPd3Ga2", "space_group": "P6/mmm", "share_of_atoms": 0.257, "formation_energy_eV_per_atom": -0.812, "structure_is_from": "OQMD"}, {"formula": "Sr3Pd3Ga2", "space_group": "Pnma", "share_of_atoms": 0.191, "formation_energy_eV_per_atom": -0.717, "structure_is_from": "Alexandria"}, {"formula": "Ni3Ga", "space_group": "Pm-3m", "share_of_atoms": 0.038, "formation_energy_eV_per_atom": -0.278, "structure_is_from": "the Materials Project"}], "energy_above_that_mixture_meV_per_atom": 73}, "notes_on_the_results": {"notes": ["The formation energy is relative to fcc Sr (ferromagnetic in r²SCAN, unlike the real metal; the moments lower that metal by about 8 meV per Sr atom), ferromagnetic fcc Ni, fcc Pd (ferromagnetic in r²SCAN, unlike the real metal; the moments lower that metal by about 10 meV per Pd atom) and α-Ga.", "No lower state came from starting with parallel or opposed spins."]}, "run_times": {"relaxation_and_ground_state": ["The learned potential PET-OMat, first guess at the structure, which DFT may not use (5 atoms): 10 s on 4 vCPUs (AMD EPYC).", "r²SCAN single point, 11 runs: from 8 s (5 atoms, 400 k-points, light settings) to 36 s (10 atoms, 216 k-points, spin-polarised, light settings) on 4 vCPUs, summing to 3.0 min.", "r²SCAN single point (10 atoms, 256 k-points, spin-polarised, light settings): 19 s on 16 vCPUs (AMD EPYC).", "r²SCAN relaxation (5 atoms, 400 k-points, 5 steps): 19 s on 4 vCPUs (AMD EPYC).", "r²SCAN single point with band energies (5 atoms, 512 k-points, bands at 199 k-points): 22 s on 4 vCPUs (AMD EPYC).", "Together these used 20 vCPU-minutes."]}}